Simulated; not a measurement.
{"formula": "Zn3V4(PO4)6", "space_group": "P-1", "property": "electric field gradients and quadrupole couplings", "method": {"name": "r²SCAN+U (U = 1 eV on V)", "program": "dft", "known_error": "In our tests on 74 crystals, none a known magnet or with a U, 83 quadrupole couplings lay typically 10% from the measured ones, but small ones can be far off, and in four salts with nearly degenerate d orbitals Fe's Mössbauer splittings were mostly 1.6 to 3 times too large."}, "notes": ["The gradients are for atoms at rest. Vzz is the tensor's principal value of largest size. A coupling is the size of eQVzz/h, for the isotope's tabulated quadrupole moment Q (Stone, IAEA, INDC(NDS)-0833, 2021). A site's number counts its element's sites in the structure's order.", "The gradients are those of the magnetic state, whose order, uneven filling of the orbitals or slight distortion can give a site a gradient or an asymmetry that the structure's symmetry forbids. Where it makes a site's atoms differ, the largest is given. An NQR line leaves out the hyperfine field of that order, which would split it.", "The remaining notes are on the crystal's structure and ground state.", "In our tests on oxides, the gap in r²SCAN with a U missed measured ones by 0.5 eV on average, and was about as often too wide as too narrow.", "r²SCAN+U can choose the wrong magnetic order, or give one to a crystal that really has none."], "caution": "Some of these results are doubtful; see the notes after them.", "values": {"sites": {"Zn1": {"Vzz_1e21_V_per_m2": -7.02, "asymmetry": 0.27, "isotope": "67Zn", "quadrupole_coupling_size_MHz": 20.7, "highest_NQR_line_MHz": 6.13}, "Zn2": {"Vzz_1e21_V_per_m2": 6.49, "asymmetry": 0.74, "isotope": "67Zn", "quadrupole_coupling_size_MHz": 19.1, "highest_NQR_line_MHz": 5.29}, "V1": {"Vzz_1e21_V_per_m2": -8.94, "asymmetry": 0.09, "Vzz_axis": "towards a neighbouring O", "isotope": "51V", "quadrupole_coupling_size_MHz": 11.2, "highest_NQR_line_MHz": 2.41}, "V2": {"Vzz_1e21_V_per_m2": -9.08, "asymmetry": 0.54, "Vzz_axis": "towards a neighbouring O", "isotope": "51V", "quadrupole_coupling_size_MHz": 11.4, "highest_NQR_line_MHz": 2.37}, "P1": {"Vzz_1e21_V_per_m2": -2.69, "asymmetry": 0.31}, "P2": {"Vzz_1e21_V_per_m2": -1.91, "asymmetry": 0.71}, "P3": {"Vzz_1e21_V_per_m2": 0.83, "asymmetry": 0.85}, "O1": {"Vzz_1e21_V_per_m2": 9.5, "asymmetry": 0.57, "isotope": "17O", "quadrupole_coupling_size_MHz": 5.88, "highest_NQR_line_MHz": 1.67}, "O2": {"Vzz_1e21_V_per_m2": 9.32, "asymmetry": 0.61, "isotope": "17O", "quadrupole_coupling_size_MHz": 5.77, "highest_NQR_line_MHz": 1.63}, "O3": {"Vzz_1e21_V_per_m2": 10.7, "asymmetry": 0.12, "isotope": "17O", "quadrupole_coupling_size_MHz": 6.65, "highest_NQR_line_MHz": 1.99}, "O4": {"Vzz_1e21_V_per_m2": 9.25, "asymmetry": 0.71, "isotope": "17O", "quadrupole_coupling_size_MHz": 5.73, "highest_NQR_line_MHz": 1.59}, "O5": {"Vzz_1e21_V_per_m2": 9.84, "asymmetry": 0.12, "isotope": "17O", "quadrupole_coupling_size_MHz": 6.09, "highest_NQR_line_MHz": 1.82}, "O6": {"Vzz_1e21_V_per_m2": 9.21, "asymmetry": 0.78, "isotope": "17O", "quadrupole_coupling_size_MHz": 5.7, "highest_NQR_line_MHz": 1.57}, "O7": {"Vzz_1e21_V_per_m2": 10.1, "asymmetry": 0.24, "isotope": "17O", "quadrupole_coupling_size_MHz": 6.24, "highest_NQR_line_MHz": 1.85}, "O8": {"Vzz_1e21_V_per_m2": -9.14, "asymmetry": 0.86, "isotope": "17O", "quadrupole_coupling_size_MHz": 5.66, "highest_NQR_line_MHz": 1.53}, "O9": {"Vzz_1e21_V_per_m2": 9.91, "asymmetry": 0.62, "isotope": "17O", "quadrupole_coupling_size_MHz": 6.13, "highest_NQR_line_MHz": 1.73}, "O10": {"Vzz_1e21_V_per_m2": 9.29, "asymmetry": 0.73, "isotope": "17O", "quadrupole_coupling_size_MHz": 5.75, "highest_NQR_line_MHz": 1.59}, "O11": {"Vzz_1e21_V_per_m2": 10.1, "asymmetry": 0.31, "isotope": "17O", "quadrupole_coupling_size_MHz": 6.22, "highest_NQR_line_MHz": 1.83}, "O12": {"Vzz_1e21_V_per_m2": 9.35, "asymmetry": 0.68, "isotope": "17O", "quadrupole_coupling_size_MHz": 5.79, "highest_NQR_line_MHz": 1.61}}}, "structure": {"cell": {"a": 6.366, "b": 7.861, "c": 9.366, "alpha": 105.64, "beta": 108.58, "gamma": 101.09}, "sites": [["Zn", "1a", 0, 0, 0], ["Zn", "2i", 0.2831, 0.8129, 0.293], ["V", "2i", 0.0444, 0.7148, 0.5223], ["V", "2i", 0.3894, 0.4618, 0.1143], ["P", "2i", 0.0867, 0.5917, 0.8337], ["P", "2i", 0.2277, 0.1437, 0.7683], ["P", "2i", 0.3964, 0.2305, 0.3676], ["O", "2i", 0.0164, 0.1795, 0.6571], ["O", "2i", 0.0628, 0.5416, 0.6548], ["O", "2i", 0.1035, 0.7885, 0.9129], ["O", "2i", 0.1238, 0.5407, 0.1626], ["O", "2i", 0.2151, 0.9428, 0.708], ["O", "2i", 0.2286, 0.201, 0.9409], ["O", "2i", 0.2454, 0.2789, 0.4602], ["O", "2i", 0.2754, 0.0343, 0.2374], ["O", "2i", 0.3075, 0.5427, 0.9197], ["O", "2i", 0.3688, 0.762, 0.5059], ["O", "2i", 0.449, 0.3642, 0.2833], ["O", "2i", 0.4558, 0.2645, 0.7705]], "relaxed_in": "r²SCAN+U (U = 1 eV on V)", "starting_structure": "a measured one from the Crystallography Open Database"}, "ground_state": {"method": "r²SCAN+U", "program": "dft", "energy_above_hull_meV_per_atom": 0, "magnetic_order": "antiferromagnetic"}, "notes_on_the_results": {"notes": ["By Löwdin's projections, V1's d orbitals hold 3.17 electrons, and dxy + dx²−y² − (dxz + dyz)/2 − dz² is −0.68, with z along the axis of Vzz; V2's d orbitals hold 3.19 electrons, and dxy + dx²−y² − (dxz + dyz)/2 − dz² is −0.72, with z along the axis of Vzz. These counts move charge from anions to cations, so they compare only between sites with like neighbours, and to about 0.03 electron. A positive imbalance makes Vzz more positive, but uneven p orbitals, which aren't counted, often outweigh it.", "Where the asymmetry is near 1, Vzz's sign and axis say little.", "The remaining notes are on the crystal's structure and ground state.", "The electrons with a U may settle in several states, and this is the lowest that a search found in this cell."]}, "run_times": {"this_property": ["r²SCAN+U single point with electric field gradients (74 atoms, 48 k-points, spin-polarised): 3.7 min on 16 vCPUs (Intel Xeon).", "r²SCAN+U single point (74 atoms, 48 k-points, spin-polarised): 3.5 min on 16 vCPUs (AMD EPYC).", "Together these used 1.9 vCPU-hours."]}}